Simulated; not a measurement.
{"series": "Adatoms on bare TiN(111), ending in Ti", "what_changes": "the adatom", "about": "These values are gathered from the members' own records, and the series may have further members that aren't given here. A pair of members is compared in the methods that have both. The methods disagree on it if two put it in opposite orders, each by more than any stated margin, and it's otherwise too close to tell if one is within that margin. Signs are counted likewise. A percentage is null where the mean size is within the margin. Agreement between methods doesn't show that they're right.", "quantities": [{"quantity": "barrier for hopping, in the easiest direction, in eV", "methods_and_checks": ["Plane-wave PAW in the DFT code. Sites and paths were searched on a learned potential that was corrected to each member's first method, and were converged in every semilocal one, while any hybrid's values are single points. A barrier for hopping is the highest saddle on the lowest route that was found from the adatom's lowest site to a copy of it, less that site's energy. On flat faces, mostly of metals, r²SCAN+rVV10's barriers have a median error of 26% against 87 measurements, which misses our mark of 20%. Only 9 of them weren't on metals."], "members": [{"member": "H", "note": "Its own record lists a doubt.", "rev-vdW-DF2": 0.396, "r²SCAN+rVV10": 0.395, "RPBE": 0.361}, {"member": "B", "note": "Its own record lists a doubt.", "rev-vdW-DF2": 0.791, "r²SCAN+rVV10": 0.787, "RPBE": 0.773}, {"member": "C", "note": "Its own record lists a doubt.", "rev-vdW-DF2": 0.996, "r²SCAN+rVV10": 0.961, "RPBE": 0.923}, {"member": "N", "note": "Its own record lists a doubt.", "rev-vdW-DF2": 0.821, "r²SCAN+rVV10": 0.835, "RPBE": 0.722}, {"member": "O", "note": "Its own record lists a doubt.", "rev-vdW-DF2": 0.518, "r²SCAN+rVV10": 0.601, "RPBE": 0.429}, {"member": "F", "note": "Its own record lists a doubt.", "rev-vdW-DF2": 0.292, "r²SCAN+rVV10": 0.42, "RPBE": 0.275}, {"member": "Na", "note": "Its own record lists a doubt.", "r²SCAN+rVV10": 0.005, "RPBE": 0.008}, {"member": "Mg", "note": "Its own record lists a doubt.", "rev-vdW-DF2": 0.05, "r²SCAN+rVV10": 0.035, "RPBE": 0.05}, {"member": "Al", "note": "Its own record lists a doubt.", "rev-vdW-DF2": 0.179, "r²SCAN+rVV10": 0.137, "RPBE": 0.166}, {"member": "Si", "note": "Its own record lists a doubt.", "rev-vdW-DF2": 0.278, "r²SCAN+rVV10": 0.248, "RPBE": 0.254}, {"member": "P", "note": "Its own record lists a doubt.", "rev-vdW-DF2": 0.228, "r²SCAN+rVV10": 0.255, "RPBE": 0.212}, {"member": "S", "note": "Its own record lists a doubt.", "rev-vdW-DF2": 0.166, "r²SCAN+rVV10": 0.28, "RPBE": 0.163}, {"member": "Cl", "note": "Its own record lists a doubt.", "rev-vdW-DF2": 0.254, "r²SCAN+rVV10": 0.34, "RPBE": 0.251}, {"member": "Ti", "note": "Its own record lists a doubt.", "rev-vdW-DF2": 0.098, "r²SCAN+rVV10": 0.097, "RPBE": 0.1}, {"member": "V", "note": "Its own record lists a doubt.", "rev-vdW-DF2": 0.137, "r²SCAN+rVV10": 0.13, "RPBE": 0.127}, {"member": "Cr", "note": "Its own record lists a doubt.", "rev-vdW-DF2": 0.119, "r²SCAN+rVV10": 0.102, "RPBE": 0.101}, {"member": "Fe", "note": "Its own record lists a doubt.", "rev-vdW-DF2": 0.153, "r²SCAN+rVV10": 0.13, "RPBE": 0.131}, {"member": "Co", "note": "Its own record lists a doubt.", "rev-vdW-DF2": 0.16, "r²SCAN+rVV10": 0.12, "RPBE": 0.135}, {"member": "Ni", "note": "Its own record lists a doubt.", "rev-vdW-DF2": 0.165, "r²SCAN+rVV10": 0.138, "RPBE": 0.134}, {"member": "Cu", "note": "Its own record lists a doubt.", "rev-vdW-DF2": 0.118, "r²SCAN+rVV10": 0.109, "RPBE": 0.097}, {"member": "Zn", "note": "Its own record lists a doubt.", "rev-vdW-DF2": 0.126, "r²SCAN+rVV10": 0.119, "RPBE": 0.111}, {"member": "Ga", "note": "Its own record lists a doubt.", "rev-vdW-DF2": 0.21, "r²SCAN+rVV10": 0.188, "RPBE": 0.181}, {"member": "Ge", "note": "Its own record lists a doubt.", "rev-vdW-DF2": 0.246, "r²SCAN+rVV10": 0.237, "RPBE": 0.218}, {"member": "Y", "note": "Its own record lists a doubt.", "rev-vdW-DF2": 0.06, "r²SCAN+rVV10": 0.076, "RPBE": 0.062}, {"member": "Zr", "note": "Its own record lists a doubt.", "r²SCAN+rVV10": 0.139, "RPBE": 0.125}, {"member": "Nb", "note": "Its own record lists a doubt.", "rev-vdW-DF2": 0.195, "r²SCAN+rVV10": 0.2, "RPBE": 0.181}, {"member": "Mo", "note": "Its own record lists a doubt.", "rev-vdW-DF2": 0.208, "r²SCAN+rVV10": 0.193, "RPBE": 0.202}, {"member": "Ru", "note": "Its own record lists a doubt.", "rev-vdW-DF2": 0.246, "r²SCAN+rVV10": 0.306, "RPBE": 0.243}, {"member": "Rh", "note": "Its own record lists a doubt.", "rev-vdW-DF2": 0.209, "r²SCAN+rVV10": 0.214, "RPBE": 0.2}, {"member": "Pd", "note": "Its own record lists a doubt.", "rev-vdW-DF2": 0.152, "r²SCAN+rVV10": 0.135, "RPBE": 0.115}, {"member": "Ag", "note": "Its own record lists a doubt.", "rev-vdW-DF2": 0.082, "r²SCAN+rVV10": 0.075, "RPBE": 0.064}, {"member": "In", "note": "Its own record lists a doubt.", "rev-vdW-DF2": 0.094, "r²SCAN+rVV10": 0.078, "RPBE": 0.072}, {"member": "Sn", "note": "Its own record lists a doubt.", "rev-vdW-DF2": 0.122, "r²SCAN+rVV10": 0.122, "RPBE": 0.104}, {"member": "Sb", "note": "Its own record lists a doubt.", "rev-vdW-DF2": 0.087, "r²SCAN+rVV10": 0.14, "RPBE": 0.093}, {"member": "Hf", "note": "Its own record lists a doubt.", "rev-vdW-DF2": 0.148, "r²SCAN+rVV10": 0.19, "RPBE": 0.147}, {"member": "Ta", "note": "Its own record lists a doubt.", "rev-vdW-DF2": 0.217, "r²SCAN+rVV10": 0.258, "RPBE": 0.211}, {"member": "W", "note": "Its own record lists a doubt.", "rev-vdW-DF2": 0.233, "RPBE": 0.223}, {"member": "Os", "note": "Its own record lists a doubt.", "rev-vdW-DF2": 0.322, "r²SCAN+rVV10": 0.37, "RPBE": 0.315}, {"member": "Ir", "note": "Its own record lists a doubt.", "rev-vdW-DF2": 0.311, "r²SCAN+rVV10": 0.346, "RPBE": 0.3}, {"member": "Pt", "note": "Its own record lists a doubt.", "rev-vdW-DF2": 0.257, "r²SCAN+rVV10": 0.271, "RPBE": 0.234}, {"member": "Au", "note": "Its own record lists a doubt.", "rev-vdW-DF2": 0.141, "r²SCAN+rVV10": 0.138, "RPBE": 0.11}, {"member": "Pb", "note": "Its own record lists a doubt.", "rev-vdW-DF2": 0.079, "r²SCAN+rVV10": 0.067, "RPBE": 0.063}], "agreement": {"margin": 0.02, "all methods": {"on_each_member's_sign": {"agree": 41, "disagree": 0, "too_close_to_tell": 1}, "on_each_pair's_order": {"agree": 696, "disagree": 20, "too_close_to_tell": 143}}, "r²SCAN+rVV10 against RPBE": {"on_each_member's_sign": {"agree": 40, "disagree": 0, "too_close_to_tell": 1}, "on_each_pair's_order": {"agree": 681, "disagree": 10, "too_close_to_tell": 129}, "mean_difference": 0.0299, "mean_absolute_difference_as_percent_of_the_mean_size": 15.8, "mean_absolute_difference_in_changes_between_members_as_percent_of_their_mean_size": 24.7}, "rev-vdW-DF2 against RPBE": {"on_each_member's_sign": {"agree": 40, "disagree": 0}, "on_each_pair's_order": {"agree": 665, "disagree": 1, "too_close_to_tell": 114}, "mean_difference": 0.0203, "mean_absolute_difference_as_percent_of_the_mean_size": 9.4, "mean_absolute_difference_in_changes_between_members_as_percent_of_their_mean_size": 12.1}}}, {"quantity": "adsorption energy, in eV", "methods_and_checks": ["Plane-wave PAW in the DFT code. Sites and paths were searched on a learned potential that was corrected to each member's first method, and were converged in every semilocal one, while any hybrid's values are single points. An adsorption energy is from the clean slab and the free atom, and is negative where the atom binds. Against 26 measured adsorption energies of metal atoms, nearly all on metals, r²SCAN+rVV10's median error is 26% (0.53 eV; always guessing the measured median gives 15%), and it binds too strongly in 21. That misses our mark of 10%."], "members": [{"member": "H", "note": "Its own record lists a doubt.", "rev-vdW-DF2": -3.778, "r²SCAN+rVV10": -3.714, "RPBE": -3.447}, {"member": "B", "note": "Its own record lists a doubt.", "rev-vdW-DF2": -5.614, "r²SCAN+rVV10": -5.684, "RPBE": -5.235}, {"member": "C", "note": "Its own record lists a doubt.", "rev-vdW-DF2": -7.852, "r²SCAN+rVV10": -7.736, "RPBE": -7.336}, {"member": "N", "note": "Its own record lists a doubt.", "rev-vdW-DF2": -7.927, "r²SCAN+rVV10": -7.65, "RPBE": -7.311}, {"member": "O", "note": "Its own record lists a doubt.", "rev-vdW-DF2": -8.754, "r²SCAN+rVV10": -8.607, "RPBE": -7.982}, {"member": "F", "note": "Its own record lists a doubt.", "rev-vdW-DF2": -6.591, "r²SCAN+rVV10": -6.493, "RPBE": -5.946}, {"member": "Na", "note": "Its own record lists a doubt.", "rev-vdW-DF2": -2.005, "r²SCAN+rVV10": -2.154, "RPBE": -1.845}, {"member": "Mg", "note": "Its own record lists a doubt.", "rev-vdW-DF2": -1.869, "r²SCAN+rVV10": -2.185, "RPBE": -1.641}, {"member": "Al", "note": "Its own record lists a doubt.", "rev-vdW-DF2": -3.577, "r²SCAN+rVV10": -3.814, "RPBE": -3.227}, {"member": "Si", "note": "Its own record lists a doubt.", "rev-vdW-DF2": -5.212, "r²SCAN+rVV10": -5.315, "RPBE": -4.743}, {"member": "P", "note": "Its own record lists a doubt.", "rev-vdW-DF2": -5.867, "r²SCAN+rVV10": -5.843, "RPBE": -5.268}, {"member": "S", "note": "Its own record lists a doubt.", "rev-vdW-DF2": -6.902, "r²SCAN+rVV10": -7.022, "RPBE": -6.272}, {"member": "Cl", "note": "Its own record lists a doubt.", "rev-vdW-DF2": -5.374, "r²SCAN+rVV10": -5.413, "RPBE": -4.737}, {"member": "Ti", "note": "Its own record lists a doubt.", "rev-vdW-DF2": -4.652, "r²SCAN+rVV10": -4.416, "RPBE": -4.193}, {"member": "V", "note": "Its own record lists a doubt.", "rev-vdW-DF2": -4.486, "r²SCAN+rVV10": -4.226, "RPBE": -3.98}, {"member": "Cr", "note": "Its own record lists a doubt.", "rev-vdW-DF2": -3.215, "r²SCAN+rVV10": -3.073, "RPBE": -2.762}, {"member": "Mn", "note": "Its own record lists a doubt.", "rev-vdW-DF2": -3.139, "r²SCAN+rVV10": -3.052, "RPBE": -2.722}, {"member": "Fe", "note": "Its own record lists a doubt.", "rev-vdW-DF2": -4.303, "r²SCAN+rVV10": -3.943, "RPBE": -3.622}, {"member": "Co", "note": "Its own record lists a doubt.", "rev-vdW-DF2": -4.767, "r²SCAN+rVV10": -4.174, "RPBE": -3.961}, {"member": "Ni", "note": "Its own record lists a doubt.", "rev-vdW-DF2": -4.839, "r²SCAN+rVV10": -4.5, "RPBE": -4.151}, {"member": "Cu", "note": "Its own record lists a doubt.", "rev-vdW-DF2": -3.582, "r²SCAN+rVV10": -3.817, "RPBE": -3.096}, {"member": "Zn", "note": "Its own record lists a doubt.", "rev-vdW-DF2": -1.582, "r²SCAN+rVV10": -1.911, "RPBE": -1.209}, {"member": "Ga", "note": "Its own record lists a doubt.", "rev-vdW-DF2": -3.347, "r²SCAN+rVV10": -3.575, "RPBE": -2.871}, {"member": "Ge", "note": "Its own record lists a doubt.", "rev-vdW-DF2": -4.867, "r²SCAN+rVV10": -4.99, "RPBE": -4.29}, {"member": "Y", "note": "Its own record lists a doubt.", "rev-vdW-DF2": -4.58, "r²SCAN+rVV10": -4.721, "RPBE": -4.101}, {"member": "Zr", "note": "Its own record lists a doubt.", "rev-vdW-DF2": -5.567, "r²SCAN+rVV10": -5.428, "RPBE": -4.995}, {"member": "Nb", "note": "Its own record lists a doubt.", "rev-vdW-DF2": -5.751, "r²SCAN+rVV10": -5.398, "RPBE": -5.009}, {"member": "Mo", "note": "Its own record lists a doubt.", "rev-vdW-DF2": -4.927, "r²SCAN+rVV10": -3.976, "RPBE": -3.922}, {"member": "Ru", "note": "Its own record lists a doubt.", "rev-vdW-DF2": -7.025, "r²SCAN+rVV10": -6.332, "RPBE": -5.989}, {"member": "Rh", "note": "Its own record lists a doubt.", "rev-vdW-DF2": -6.736, "r²SCAN+rVV10": -6.167, "RPBE": -5.748}, {"member": "Pd", "note": "Its own record lists a doubt.", "rev-vdW-DF2": -4.763, "r²SCAN+rVV10": -5.008, "RPBE": -3.991}, {"member": "Ag", "note": "Its own record lists a doubt.", "rev-vdW-DF2": -3.078, "r²SCAN+rVV10": -3.228, "RPBE": -2.497}, {"member": "In", "note": "Its own record lists a doubt.", "rev-vdW-DF2": -3.061, "r²SCAN+rVV10": -3.271, "RPBE": -2.553}, {"member": "Sn", "note": "Its own record lists a doubt.", "rev-vdW-DF2": -4.423, "r²SCAN+rVV10": -4.528, "RPBE": -3.836}, {"member": "Sb", "note": "Its own record lists a doubt.", "rev-vdW-DF2": -4.877, "r²SCAN+rVV10": -4.831, "RPBE": -4.16}, {"member": "Hf", "note": "Its own record lists a doubt.", "rev-vdW-DF2": -5.342, "r²SCAN+rVV10": -5.529, "RPBE": -4.79}, {"member": "Ta", "note": "Its own record lists a doubt.", "rev-vdW-DF2": -6.199, "r²SCAN+rVV10": -6.215, "RPBE": -5.53}, {"member": "W", "note": "Its own record lists a doubt.", "rev-vdW-DF2": -6.159, "r²SCAN+rVV10": -5.404, "RPBE": -5.095}, {"member": "Os", "note": "Its own record lists a doubt.", "rev-vdW-DF2": -8.09, "r²SCAN+rVV10": -7.629, "RPBE": -7.063}, {"member": "Ir", "note": "Its own record lists a doubt.", "rev-vdW-DF2": -8.297, "r²SCAN+rVV10": -7.864, "RPBE": -7.228}, {"member": "Pt", "note": "Its own record lists a doubt.", "rev-vdW-DF2": -7.113, "r²SCAN+rVV10": -7.127, "RPBE": -6.17}, {"member": "Au", "note": "Its own record lists a doubt.", "rev-vdW-DF2": -4.325, "r²SCAN+rVV10": -4.537, "RPBE": -3.587}, {"member": "Pb", "note": "Its own record lists a doubt.", "rev-vdW-DF2": -4.182, "r²SCAN+rVV10": -4.202, "RPBE": -3.592}], "agreement": {"margin": 0.02, "all methods": {"on_each_member's_sign": {"agree": 43, "disagree": 0}, "on_each_pair's_order": {"agree": 830, "disagree": 59, "too_close_to_tell": 14}}, "r²SCAN+rVV10 against rev-vdW-DF2": {"on_each_member's_sign": {"agree": 43, "disagree": 0}, "on_each_pair's_order": {"agree": 842, "disagree": 51, "too_close_to_tell": 10}, "mean_difference": 0.0906, "mean_absolute_difference_as_percent_of_the_mean_size": 4.8, "mean_absolute_difference_in_changes_between_members_as_percent_of_their_mean_size": 17.2}, "RPBE against rev-vdW-DF2": {"on_each_member's_sign": {"agree": 43, "disagree": 0}, "on_each_pair's_order": {"agree": 866, "disagree": 27, "too_close_to_tell": 10}, "mean_difference": 0.625, "mean_absolute_difference_as_percent_of_the_mean_size": 12.3, "mean_absolute_difference_in_changes_between_members_as_percent_of_their_mean_size": 12.6}}}]}